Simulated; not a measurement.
{"title": "Later ligand exchange, on amorphous HfO₂ with 6.7 OH per nm²: first HfCl₄ binds at O–H and loses Cl as HCl; and in this step the grafted group loses Cl as HCl to another O–H", "sort": "later ligand exchange", "process": "Steps of this sort occur in a precursor's half-cycle of atomic layer deposition. These molecules and this surface are one of many combinations that were calculated for comparison, and need not be a working process.", "equation": "O–H* + O–HfCl₃* → (O)₂HfCl₂* + HCl", "notation": "A star marks what is bound to the surface. The atoms before a grafted atom count the surface's hydrogens that its ligands have taken, and it may be bonded to more.", "surface": "amorphous HfO₂ with 6.7 OH per nm², carrying the product of O–H* + HfCl₄ → O–HfCl₃* + HCl. Its Hf atom is bonded to one O and one OH of the face's own", "molecules": ["HfCl₄, hafnium tetrachloride", "HCl, hydrogen chloride"], "series": [{"series": "on several surfaces: first HfCl₄ binds at X–H and loses Cl as HCl; and in this step the grafted group loses Cl as HCl to another X–H", "what_changes": "the surface", "here": "amorphous HfO₂ with 6.7 OH per nm²"}, {"series": "on amorphous HfO₂ with 6.7 OH per nm²: first MCl₄ binds at O–H and loses Cl as HCl; and in this step the grafted group loses Cl as HCl to another O–H", "what_changes": "the central atom M", "here": "Hf"}, {"series": "on amorphous HfO₂ with 6.7 OH per nm²: first HfL₄ binds at O–H and loses L as HL; and in this step the grafted group loses L as HL to another O–H", "what_changes": "the ligand L", "here": "Cl"}, {"series": "on amorphous HfO₂ with 6.7 OH per nm²: HfCl₄ loses one Cl after another, the first as it arrives from the gas", "what_changes": "the number of ligands already lost", "here": 1}], "method": {"slab": "The slab was cut from a glass that the learned potential PET-MAD-S 1.6 quenched from the melt, and that r²SCAN+rVV10 relaxed to zero stress. Its lower part is held, and carries three split water molecules. That potential placed the water, and annealed the slab, and r²SCAN+rVV10 then chose among several forms. This is one patch of 1.2 nm² of one glass, whose sites differ from each other and from other patches'. For this record DFT relaxed all but the 49 held atoms of the slab's 108 (Hf₂₉H₁₃O₆₃Cl₃), in a periodic cell of 11.05 by 10.82 Å at 92° (1.19 nm²) that is 27.5 Å high.", "dft": "Plane-wave PAW DFT in our DFT code, with a cutoff of 540 eV (around which the plane waves fade out), the Γ point alone, Gaussian smearing of 0.01 eV and a dipole correction. Each gas is one molecule in a box, at the same cutoff. Structures were converged on r²SCAN+rVV10's own forces, to 0.03 eV/Å unless a doubt says otherwise, by our optimiser, in which a learned potential only chooses the next point. Each energy is then a single point with a search for lower electronic states, magnetic ones included. The values in HSE06-D3(BJ), rev-vdW-DF2, RPBE and ωB97M-V are such single points on r²SCAN+rVV10's structures, and not those methods' own minima or saddles. RPBE has no dispersion term, so can put a state that dispersion binds, as it does a large adsorbed molecule, far too high.", "search": "Paths were searched with the potential PET-MAD (PET-MAD-S 1.6, learned from r²SCAN without spin), with D3(BJ) added. From 24 choices of reacting atoms it relaxed 194 poses with the bonds half made, tried to climb from 32 of them to saddles, and drove the bonds from 20 other starts, and found 19 paths, repeats included. The choices were of these sorts: at an OH bonded to two Hf, with that group's own hydrogen; at an OH bonded to two Hf, with the proton of a neighbour, an OH bonded to two Hf. A second learned potential made 156 further searches for saddles. 9 of the lowest paths were then tried in DFT. The record gives one that runs downhill from the gas if there is one, and otherwise the lowest, preferring those without side reactions. Each saddle has a negative curvature in DFT, and was followed down on both sides. A lower path, or another reaction altogether, may exist.", "zero_point_terms": "They are harmonic, from the vibrations of 11 atoms at and around the reacting bonds, with all the others held. Each is for r²SCAN+rVV10's own states, and needn't suit a method whose value is between others.", "warnings": "The optimiser's points go through the program's interface for dynamics, which can warn of a trajectory's energy whenever the search jumps to an unrelated structure. A real change of electronic state at a given structure shows against its single point, and is then listed as a doubt."}, "known_errors": ["This sort of step missed our check against measurements. Against 4 measured apparent activation energies, of silanes with silica's OH and of water with Al–CH₃, with zero-point terms added, r²SCAN+rVV10 was off by 0.27 eV on average (31% of their mean size), and too low in 2. On the same structures the error was 0.26 eV (30%) in HSE06-D3(BJ), 0.28 eV (33%) in rev-vdW-DF2, 0.48 eV (56%) in RPBE. Of 5 differences over 0.3 eV between those cases, r²SCAN+rVV10 had the right sign in 3, and was off by 0.45 eV (55%) on average. One reference was measured in supercritical CO₂, and one is our slope through two measured rates. No barrier of a metal precursor, or on a nitride, was checked. As a rough test of energies, one molecule's ligand exchanges in r²SCAN+rVV10 released this share of a whole cycle's measured heat, which includes the film's condensation: 72% for Al₂O₃.", "In 97 random steps of this kind, searched with one potential, a second search with twice the tries found a path more than 0.1 eV lower, or one with no barrier, in 16, where barriers averaged 0.9 eV. Three slower ones hadn't ended, and neither search can find a mechanism that wasn't among its routes.", "On our structures, mostly of non-metals, VASP's single points repeated 133 of r²SCAN+rVV10's barriers to 0.008 eV on average (1% of their mean size), and 159 reaction energies to 0.012 eV (1%). A finer k-mesh moved such values by under 0.01 eV on average (under 1%), and by 0.17 eV at most.", "Energies are electronic ones, extrapolated to no smearing, with no zero-point, thermal or entropy terms and no spin–orbit coupling. They hold for this slab and coverage, and the slab's size wasn't varied for this case."], "doubts": ["Some of these results are doubtful; see the notes after them."], "reacting_bonds": {"site_and_mechanism": "at an OH bonded to two Hf, with that group's own hydrogen", "bonds_to_form": ["H95–Cl108", "Hf105–O94"], "bonds_to_break": ["O94–H95"], "bonds_free_to_break_or_stay": ["Hf105–Cl108"]}, "outcome": "Three saddles were found on the path. The path's largest rise is from the surface before the step to the products apart.", "values": [{"quantity": "barrier", "definition": "The energy of saddle 3 less that of the surface before the step. It's the path's largest rise from a minimum to a later saddle. The path itself starts 0.45 eV above the latter, and no barrier between those two was calculated.", "eV": {"r²SCAN+rVV10": 0.96, "HSE06-D3(BJ)": 0.97, "rev-vdW-DF2": 0.9, "RPBE": 1.15, "ωB97M-V": 1.09}, "agreement": "The slab's 4 methods with dispersion span 0.19 eV, or 20% of r²SCAN+rVV10's value.", "zero_point_term_to_add_eV": {"r²SCAN+rVV10": -0.13}}, {"quantity": "reverse barrier", "definition": "The energy of saddle 3 less that of the path's end. It's the largest such rise on the way back from the path's end.", "eV": {"r²SCAN+rVV10": 0.23, "HSE06-D3(BJ)": 0.25, "rev-vdW-DF2": 0.25, "RPBE": 0.23, "ωB97M-V": 0.29}, "agreement": "The slab's 4 methods with dispersion span 0.06 eV, or 26% of r²SCAN+rVV10's value.", "zero_point_term_to_add_eV": {"r²SCAN+rVV10": -0.04}}, {"quantity": "largest rise", "definition": "Each method's own largest rise from one state to a later one, between the reactants and the products, among the states that it calculated. In r²SCAN+rVV10 it's from the surface before the step to the products apart.", "eV": {"r²SCAN+rVV10": 1.18, "HSE06-D3(BJ)": 1.2, "rev-vdW-DF2": 1.05, "RPBE": 1.15, "ωB97M-V": 1.19}, "agreement": "The slab's 4 methods with dispersion span 0.15 eV, or 13% of r²SCAN+rVV10's value.", "zero_point_term_to_add_eV": {"r²SCAN+rVV10": -0.13}}, {"quantity": "reaction energy", "definition": "The energy of the products apart less that of the surface before the step. It's negative where the step releases energy. The surface after was relaxed from this path's end, and may not be in its lowest form.", "eV": {"r²SCAN+rVV10": 1.18, "HSE06-D3(BJ)": 1.2, "rev-vdW-DF2": 1.05, "RPBE": 0.96, "ωB97M-V": 1.19}, "agreement": "The slab's 4 methods with dispersion agree on the sign, and span 0.15 eV, or 13% of r²SCAN+rVV10's value. RPBE, without dispersion, has the same sign as r²SCAN+rVV10.", "zero_point_term_to_add_eV": {"r²SCAN+rVV10": -0.13}}, {"quantity": "reaction energy to the lowest product found", "definition": "The same equation's energy, to the lowest product of a separate search over sites and conformers, which a learned potential proposed and DFT relaxed. No path to that product was calculated. This case's series take this value. Its route or site, before it relaxed: at an OH bonded to two Hf, with that group's own hydrogen. In it O70 is bonded to Hf55, Hf71 and Hf105; Hf105 is bonded to O103, O100, O94, O70, Cl106 and Cl107.", "eV": {"r²SCAN+rVV10": 0.97, "HSE06-D3(BJ)": 1.0, "rev-vdW-DF2": 0.89, "RPBE": 0.89, "ωB97M-V": 0.93}, "agreement": "The slab's 4 methods with dispersion agree on the sign, and span 0.11 eV, or 11% of r²SCAN+rVV10's value. RPBE, without dispersion, has the same sign as r²SCAN+rVV10."}, {"quantity": "reaction energy before anything leaves", "definition": "The energy of the path's end less that of the surface before the step.", "eV": {"r²SCAN+rVV10": 0.73, "HSE06-D3(BJ)": 0.72, "rev-vdW-DF2": 0.65, "RPBE": 0.92, "ωB97M-V": 0.8}, "agreement": "The slab's 4 methods with dispersion agree on the sign, and span 0.15 eV, or 21% of r²SCAN+rVV10's value. RPBE, without dispersion, has the same sign as r²SCAN+rVV10.", "zero_point_term_to_add_eV": {"r²SCAN+rVV10": -0.09}}, {"quantity": "desorption energy of what leaves", "definition": "The energy of the products apart less that of the path's end. It includes the surface's relaxation afterwards, and no barrier to it was searched for.", "eV": {"r²SCAN+rVV10": 0.46, "HSE06-D3(BJ)": 0.48, "rev-vdW-DF2": 0.4, "RPBE": 0.04, "ωB97M-V": 0.39}, "agreement": "The slab's 4 methods with dispersion agree on the sign, and span 0.09 eV, or 20% of r²SCAN+rVV10's value. RPBE, without dispersion, has the same sign as r²SCAN+rVV10.", "zero_point_term_to_add_eV": {"r²SCAN+rVV10": -0.04}}], "rate_constants": {"about": "log₁₀ of rates in s⁻¹ over one saddle at one site, by harmonic transition-state theory. Each takes its method's energies, and r²SCAN+rVV10's quantum vibrations of the atoms that the zero-point terms cover, with those under 50 cm⁻¹ raised to that. The spread is that of the methods with dispersion. It isn't the whole error, since tunnelling, other paths, anharmonic motion and the other atoms' entropy are left out. None is given where a barrier is too low for the theory, or from a molecule that the method binds by under 3kT. They haven't been checked against measurements, and aren't rates of growth or etching.", "tables": [{"of": "From the surface before the step over saddle 3. The products lie above this saddle, so the whole step can be far slower.", "rates": [{"celsius": 100, "log10_per_second": {"r²SCAN+rVV10": 1.0, "HSE06-D3(BJ)": 0.8, "rev-vdW-DF2": 1.8, "RPBE": -1.7, "ωB97M-V": -0.8}, "spread_in_decades": 2.6}, {"celsius": 200, "log10_per_second": {"r²SCAN+rVV10": 3.3, "HSE06-D3(BJ)": 3.2, "rev-vdW-DF2": 3.9, "RPBE": 1.2, "ωB97M-V": 1.9}, "spread_in_decades": 2.0}, {"celsius": 300, "log10_per_second": {"r²SCAN+rVV10": 4.8, "HSE06-D3(BJ)": 4.7, "rev-vdW-DF2": 5.4, "RPBE": 3.1, "ωB97M-V": 3.7}, "spread_in_decades": 1.7}, {"celsius": 400, "log10_per_second": {"r²SCAN+rVV10": 5.9, "HSE06-D3(BJ)": 5.8, "rev-vdW-DF2": 6.3, "RPBE": 4.4, "ωB97M-V": 4.9}, "spread_in_decades": 1.4}]}, {"of": "Backwards from the path's end over saddle 3. The molecule can desorb instead, so this doesn't rank gases by how readily they react.", "rates": [{"celsius": 100, "log10_per_second": {"r²SCAN+rVV10": 9.7, "HSE06-D3(BJ)": 9.4, "rev-vdW-DF2": 9.4, "RPBE": null, "ωB97M-V": 8.9}, "spread_in_decades": 0.8}, {"celsius": 200, "log10_per_second": {"r²SCAN+rVV10": 10.2, "HSE06-D3(BJ)": 10.0, "rev-vdW-DF2": 10.0, "RPBE": null, "ωB97M-V": 9.6}, "spread_in_decades": 0.6}, {"celsius": 300, "log10_per_second": {"r²SCAN+rVV10": 10.6, "HSE06-D3(BJ)": 10.4, "rev-vdW-DF2": 10.4, "RPBE": null, "ωB97M-V": 10.1}, "spread_in_decades": 0.5}, {"celsius": 400, "log10_per_second": {"r²SCAN+rVV10": 10.8, "HSE06-D3(BJ)": 10.7, "rev-vdW-DF2": 10.7, "RPBE": null, "ωB97M-V": 10.4}, "spread_in_decades": 0.4}]}]}, "states": {"about": "All of these are r²SCAN+rVV10's, unless a key names another method. An atom's number is its place in the cell, and a bonded neighbour is any atom within about 1.3 times the sum of the covalent radii, which at a saddle can be a mere contact. Energies count from the surface before the step, with any arriving gas far away. An imaginary wavenumber is from DFT's curvature along a direction that the optimiser's model gave, so its size is a lower limit. Stiff vibrations are the harmonic ones above 1300 cm⁻¹, of the atoms around the reacting bonds alone. A slab's gap and edges are those of the whole thin slab at its k-points, surface states and underside included, so they aren't the material's own. Where a molecule has no bound empty level, its LUMO is a state of its box. The dipole is the whole cell's, and is positive where its positive end is on top.", "in_order": [{"state": "the surface before the step", "is": "a minimum", "energy_eV": 0.0, "lengths_Å": {"H95–Cl108": 2.72, "Hf105–O94": 3.71, "O94–H95": 0.96, "Hf105–Cl108": 2.45}, "stiff_vibrations_per_cm": [3763, 3783], "bonded_neighbours_Å": {"O94": "H95 0.96, Hf84 2.09, Hf55 2.19", "H95": "O94 0.96", "Hf105": "O103 1.86, O100 2.12, Cl106 2.35, Cl108 2.45, Cl107 2.47", "Cl108": "Hf105 2.45"}, "bader_charges_e": {"O94": -1.31, "H95": 0.61, "Hf105": 2.53, "Cl108": -0.71}, "gap_eV": {"r²SCAN+rVV10": 4.31, "HSE06-D3(BJ)": 5.41}, "band_edges_from_the_vacuum_eV": {"r²SCAN+rVV10": {"highest_filled": -6.96, "lowest_empty": -2.65}, "HSE06-D3(BJ)": {"highest_filled": -7.66, "lowest_empty": -2.26}}, "dipole_e_Å": -0.38}, {"state": "the path's start", "is": "a minimum", "energy_eV": 0.45, "lengths_Å": {"H95–Cl108": 2.16, "Hf105–O94": 3.26, "O94–H95": 0.97, "Hf105–Cl108": 2.42}}, {"state": "saddle 1", "is": "a saddle", "energy_eV": 0.48, "lengths_Å": {"H95–Cl108": 2.12, "Hf105–O94": 2.76, "O94–H95": 0.97, "Hf105–Cl108": 2.45}, "angles_deg": {"O94–H95–Cl108": 138, "Hf105–Cl108–H95": 72, "H95–O94–Hf105": 76, "Cl108–Hf105–O94": 68}, "imaginary_wavenumber_per_cm": 37, "stiff_vibrations_per_cm": [3538, 3595], "bonded_neighbours_Å": {"O94": "H95 0.97, Hf84 2.09, Hf55 2.26", "H95": "O94 0.97", "Hf105": "O103 1.90, O100 2.03, Cl108 2.45, Cl106 2.45, Cl107 2.58", "Cl108": "Hf105 2.45"}, "bader_charges_e": {"O94": -1.34, "H95": 0.62, "Hf105": 2.56, "Cl108": -0.68}, "gap_eV": {"r²SCAN+rVV10": 4.26, "HSE06-D3(BJ)": 5.36}, "dipole_e_Å": -0.31}, {"state": "intermediate 1", "is": "a minimum", "energy_eV": 0.46, "lengths_Å": {"H95–Cl108": 2.08, "Hf105–O94": 2.38, "O94–H95": 0.98, "Hf105–Cl108": 2.47}}, {"state": "saddle 2", "is": "a saddle", "energy_eV": 0.46, "lengths_Å": {"H95–Cl108": 2.09, "Hf105–O94": 2.29, "O94–H95": 0.98, "Hf105–Cl108": 2.47}, "angles_deg": {"O94–H95–Cl108": 130, "Hf105–Cl108–H95": 66, "H95–O94–Hf105": 90, "Cl108–Hf105–O94": 72}, "imaginary_wavenumber_per_cm": 57, "stiff_vibrations_per_cm": [3428, 3602], "bonded_neighbours_Å": {"O94": "H95 0.98, Hf84 2.11, Hf105 2.29, Hf55 2.62", "H95": "O94 0.98", "Hf105": "O103 1.92, O100 2.06, O94 2.29, Cl106 2.47, Cl108 2.47, Cl107 2.67", "Cl108": "Hf105 2.47"}, "bader_charges_e": {"O94": -1.34, "H95": 0.61, "Hf105": 2.58, "Cl108": -0.69}, "gap_eV": {"r²SCAN+rVV10": 4.31, "HSE06-D3(BJ)": 5.43}, "dipole_e_Å": -0.47}, {"state": "intermediate 2", "is": "a minimum", "energy_eV": 0.3, "lengths_Å": {"H95–Cl108": 2.35, "Hf105–O94": 2.14, "O94–H95": 0.97, "Hf105–Cl108": 2.45}, "other_bonds_since_the_reactants": "Hf55–O94 parted"}, {"state": "saddle 3", "is": "a saddle", "energy_eV": 0.96, "lengths_Å": {"H95–Cl108": 1.43, "Hf105–O94": 1.97, "O94–H95": 1.36, "Hf105–Cl108": 3.11}, "angles_deg": {"O94–H95–Cl108": 158, "Hf105–Cl108–H95": 49, "H95–O94–Hf105": 92, "Cl108–Hf105–O94": 60}, "imaginary_wavenumber_per_cm": 198, "stiff_vibrations_per_cm": [1337, 3533], "bonded_neighbours_Å": {"O94": "Hf105 1.97, Hf84 2.03", "H95": "Cl108 1.43", "Hf105": "O103 1.93, O94 1.97, O100 2.06, Cl106 2.42, Cl107 2.66, Cl108 3.11", "Cl108": "H95 1.43, Hf105 3.11"}, "bader_charges_e": {"O94": -1.28, "H95": 0.48, "Hf105": 2.6, "Cl108": -0.57}, "gap_eV": {"r²SCAN+rVV10": 4.37, "HSE06-D3(BJ)": 5.49}, "dipole_e_Å": -0.47, "other_bonds_since_the_reactants": "Hf55–O94 parted"}, {"state": "the path's end", "is": "a minimum", "energy_eV": 0.73, "lengths_Å": {"H95–Cl108": 1.34, "Hf105–O94": 1.93, "O94–H95": 1.66, "Hf105–Cl108": 4.14}, "stiff_vibrations_per_cm": [2187, 3496], "bonded_neighbours_Å": {"O94": "Hf105 1.93, Hf84 2.03", "H95": "Cl108 1.34", "Hf105": "O103 1.93, O94 1.93, O100 2.05, Cl106 2.40, Cl107 2.66", "Cl108": "H95 1.34"}, "bader_charges_e": {"O94": -1.28, "H95": 0.4, "Hf105": 2.58, "Cl108": -0.45}, "gap_eV": {"r²SCAN+rVV10": 4.36, "HSE06-D3(BJ)": 5.48}, "dipole_e_Å": -0.36, "other_bonds_since_the_reactants": "Hf55–O94 parted"}, {"state": "the surface after the step", "is": "a minimum", "lengths_Å": {"Hf105–O94": 1.9}, "stiff_vibrations_per_cm": [3515], "bonded_neighbours_Å": {"O94": "Hf105 1.90, Hf84 1.99", "Hf105": "O94 1.90, O103 1.94, O100 2.06, Cl106 2.41, Cl107 2.69"}, "bader_charges_e": {"O94": -1.26, "Hf105": 2.57}, "gap_eV": {"r²SCAN+rVV10": 4.36, "HSE06-D3(BJ)": 5.48}, "band_edges_from_the_vacuum_eV": {"r²SCAN+rVV10": {"highest_filled": -6.61, "lowest_empty": -2.25}, "HSE06-D3(BJ)": {"highest_filled": -7.3, "lowest_empty": -1.83}}, "dipole_e_Å": -0.15, "other_bonds_since_the_reactants": "Hf55–O94 parted"}, {"state": "the leaving gas", "is": "a molecule of HCl", "lengths_Å": {"H95–Cl108": 1.28}, "stiff_vibrations_per_cm": [2970], "bonded_neighbours_Å": {"H95": "Cl108 1.28", "Cl108": "H95 1.28"}, "bader_charges_e": {"H95": 0.29, "Cl108": -0.29}, "homo_lumo_gap_eV": {"r²SCAN+rVV10": 7.77, "HSE06-D3(BJ)": 8.29}}]}, "structures": {"about": "Positions in Å of the reacting groups and the atoms that hold them, with the vacuum along +z. The slab is periodic in its plane, so two bonded atoms may be printed a cell apart. The minima and saddles are r²SCAN+rVV10's.", "the path's start": "Hf55 4.14 4.82 16.87; Hf84 1.89 6.80 15.35; O94 2.72 6.45 17.22; H95 2.69 7.00 18.01; O100 5.68 7.93 16.34; O103 4.94 5.81 18.44; Hf105 5.57 7.60 18.31; Cl106 6.80 9.30 19.55; Cl107 7.87 6.62 17.96; Cl108 3.54 8.65 19.12", "saddle 1": "Hf55 4.17 4.68 16.84; Hf84 1.92 6.79 15.32; O94 2.94 6.55 17.12; H95 2.66 6.95 17.97; O100 5.59 7.88 16.25; O103 4.94 5.64 18.44; Hf105 5.29 7.50 18.22; Cl106 6.50 9.23 19.46; Cl107 7.73 6.70 17.93; Cl108 3.32 8.47 19.29", "saddle 2": "Hf55 4.22 4.57 16.85; Hf84 1.93 6.80 15.32; O94 3.05 6.90 17.10; H95 2.54 7.18 17.89; O100 5.53 7.84 16.18; O103 4.87 5.59 18.43; Hf105 5.01 7.48 18.14; Cl106 6.20 9.30 19.32; Cl107 7.58 6.77 17.94; Cl108 3.15 8.28 19.55", "saddle 3": "Hf55 4.29 4.39 16.86; Hf84 1.91 6.86 15.46; O94 2.90 7.51 17.10; H95 2.33 7.55 18.34; O100 5.44 7.77 15.95; O103 4.59 5.65 18.30; Hf105 4.72 7.53 17.87; Cl106 5.15 9.47 19.25; Cl107 7.36 7.13 17.93; Cl108 2.26 7.54 19.77", "the path's end": "Hf55 4.28 4.38 16.88; Hf84 1.91 6.86 15.47; O94 2.84 7.47 17.17; H95 1.88 6.78 18.33; O100 5.42 7.78 15.84; O103 4.57 5.68 18.30; Hf105 4.69 7.53 17.74; Cl106 4.78 9.32 19.32; Cl107 7.34 7.28 17.88; Cl108 1.07 6.07 19.12"}, "notes_on_the_results": {"doubts": ["The path's start lies 0.45 eV above the surface before the step. No path up to it was converged, so a higher saddle may lie there.", "The step draws O100 and O94, which are to hold Hf105, from 3.9 to 2.9 Å apart. Its energies include any strain of that, and may be far lower at a closer pair."]}, "run_times": ["search for the lowest product with the learned potential PET-MAD and D3(BJ), 2 runs (108 to 110 atoms): 583 to 666 s each on 16 vCPUs (AMD EPYC).", "first guesses at the step's saddles with the learned potential PET-MAD and D3(BJ), 2 runs (108 to 110 atoms): 581 to 821 s each on 16 vCPUs (AMD EPYC).", "relaxations with a learned potential, and not DFT, 2 runs (106 to 108 atoms): 18 to 22 s each on one shared H100.", "checks of the proposed structures with the learned potential PET-MAD and D3(BJ), 3 runs (108 to 110 atoms): 47 to 99 s each on 8 vCPUs (AMD EPYC).", "r²SCAN+rVV10 relaxation in our DFT code, with the learned potential PET-MAD choosing the steps, 11 runs (105 to 108 atoms): 72 to 266 s each on 16 vCPUs (AMD EPYC, Intel Xeon).", "r²SCAN+rVV10 single point in our DFT code, with a search for lower electronic states, 20 runs (105 to 108 atoms): 87 to 370 s each on 16 vCPUs (AMD EPYC, Intel Xeon).", "r²SCAN+rVV10 relaxation of a molecule in our DFT code, with the learned potential PET-MAD choosing the steps, 2 runs (2 to 5 atoms): 17 to 20 s each on 8 vCPUs (AMD EPYC, Intel Xeon).", "r²SCAN+rVV10 single point of a molecule in our DFT code, with a search for lower electronic states, 2 runs (2 to 5 atoms): 31 to 32 s each on 8 vCPUs (AMD EPYC, Intel Xeon).", "search for the step's paths with the learned potential PET-MAD and D3(BJ) (108 atoms): 5,576 s on 16 vCPUs (AMD EPYC).", "searches for saddles and their ends with a learned potential, and not DFT, 3 runs (108 atoms): 25 to 280 s each on one shared H100.", "turning groups about their bonds, with no energies: 2 s on 4 vCPUs (Intel Xeon).", "r²SCAN+rVV10 search for saddles and their ends in our DFT code, with the learned potential PET-MAD choosing the steps (108 atoms): 4,680 s on 16 vCPUs (Intel Xeon).", "rev-vdW-DF2 single point in our DFT code, with a search for lower electronic states, 2 runs (106 to 108 atoms): 81 to 96 s each on 16 vCPUs (AMD EPYC, Intel Xeon).", "RPBE single point in our DFT code, with a search for lower electronic states, 2 runs (106 to 108 atoms): 56 to 61 s each on 16 vCPUs (AMD EPYC, Intel Xeon).", "HSE06-D3(BJ) single point in our DFT code, with a search for lower electronic states, 2 runs (106 to 108 atoms): 482 to 494 s each on 16 vCPUs (AMD EPYC).", "ωB97M-V single point in our DFT code, with a search for lower electronic states, 2 runs (106 to 108 atoms): 2,349 to 5,900 s each on 16 vCPUs (Intel Xeon).", "rev-vdW-DF2 single point of a molecule in our DFT code, with a search for lower electronic states (2 atoms): 30 s on 8 vCPUs (Intel Xeon).", "RPBE single point of a molecule in our DFT code, with a search for lower electronic states (2 atoms): 15 s on 8 vCPUs (Intel Xeon).", "HSE06-D3(BJ) single point of a molecule in our DFT code, with a search for lower electronic states (2 atoms): 32 s on 8 vCPUs (Intel Xeon).", "ωB97M-V single point of a molecule in our DFT code, with a search for lower electronic states (2 atoms): 81 s on 8 vCPUs (Intel Xeon).", "rev-vdW-DF2 single points on 5 structures in our DFT code, with a search for lower electronic states (108 atoms): 260 s on 16 vCPUs (AMD EPYC).", "RPBE single points on 5 structures in our DFT code, with a search for lower electronic states (108 atoms): 254 s on 16 vCPUs (Intel Xeon).", "HSE06-D3(BJ) single points on 5 structures in our DFT code, with a search for lower electronic states (108 atoms): 2,945 s on 16 vCPUs (Intel Xeon).", "ωB97M-V single points on 5 structures in our DFT code, with a search for lower electronic states (108 atoms): 31,281 s on 16 vCPUs (Intel Xeon).", "r²SCAN+rVV10 force constants by finite differences in our DFT code, 6 runs (106 to 108 atoms): 618 to 1,609 s each on 16 vCPUs (AMD EPYC, Intel Xeon).", "r²SCAN+rVV10 force constants by finite differences in our DFT code (2 atoms): 72 s on 8 vCPUs (Intel Xeon)."]}